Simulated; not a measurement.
{"formula": "Sr3LaCo2O8", "space_group": "Cm", "property": "lattice thermal conductivity", "of": {"temperature_K": 300}, "method": {"name": "harmonic phonons by finite displacements in r²SCAN+U", "program": "Our DFT code for the forces and phonopy 4.13 for the interpolation, with our own scripts for the force constants and sums", "known_error": "In our tests of r²SCAN, 11 of 136 crystals with a measured structure had an imaginary mode, and in 7 crystals whose lowest mode was at 20i to 73i cm⁻¹, VASP's lay within 9 cm⁻¹ of it."}, "notes": ["The remaining notes are on the crystal's structure and ground state.", "The crystal's structure is within 0.1 Å of space group Amm2.", "In our tests on oxides, the gap in r²SCAN with a U missed measured ones by 0.5 eV on average, and was about as often too wide as too narrow.", "r²SCAN+U can choose the wrong magnetic order, or give one to a crystal that really has none.", "With a U, an order of the d orbitals can distort a crystal far more than it really does."], "caution": "Some of these results are doubtful; see the notes after them.", "structure": {"cell": {"a": 12.52, "b": 5.41, "c": 5.368, "beta": 90.03}, "sites": [["Sr", "2a", 0, 0, 0], ["Sr", "2a", 0.2135, 0, 0.4996], ["Sr", "2a", 0.4974, 0, 0.4985], ["La", "2a", 0.7159, 0, 0.9978], ["Co", "2a", 0.3586, 0, 0.9995], ["Co", "2a", 0.8585, 0, 0.4996], ["O", "2a", 0.0116, 0, 0.4974], ["O", "2a", 0.1946, 0, 0.9984], ["O", "2a", 0.5277, 0, 0], ["O", "2a", 0.6997, 0, 0.5016], ["O", "4b", 0.3541, 0.256, 0.2484], ["O", "4b", 0.3556, 0.2558, 0.7499]], "relaxed_in": "r²SCAN+U (U = 2.3 eV on Co)", "starting_structure": "a calculated one from the Materials Project"}, "values": {"conductivity_W_per_m_K": null}, "ground_state": {"method": "r²SCAN+U", "program": "our DFT code", "energy_above_hull_meV_per_atom": 0, "magnetic_order": "antiferromagnetic", "kind_of_order_is_decided_in_this_method": false}, "notes_on_the_results": {"notes": ["No conductivity was calculated, since the Boltzmann equation needs every phonon to be real.", "There are imaginary modes at 5 of the 6 wavevectors that were calculated. The lowest calculated mode is 742i cm⁻¹ at Γ. It has 100% of its kinetic energy on O. O moves furthest. So the crystal, as calculated, would distort at 0 K.", "With a Hubbard U, so large an imaginary mode probably means that the electrons' calculated state is itself unstable, or nearly so, to an order of charges or orbitals that its cell or symmetry leaves out. It then doesn't show that the real crystal distorts. So none of its frequencies counts as a value.", "Its d or f orbitals are ordered, and how its modes split depends on which of their states the search found.", "The remaining notes are on the crystal's structure and ground state.", "The crystal's relaxation began in space group Amm2 with 14 atoms in the primitive cell, and didn't keep that symmetry."]}, "run_times": {"this_property": ["Our DFT code, r²SCAN+U single point, 215 runs (spin-polarised): from 95 s to 9.2 min (both of those: 28 atoms, 144 k-points) on 16 vCPUs, summing to 16 h.", "Our DFT code, PBEsol+U single point, 6 runs (28 atoms, 32 k-points, spin-polarised): 47 to 77 s each on 4 vCPUs (AMD EPYC), summing to 6.3 min.", "Our DFT code, PBEsol+U single point (28 atoms, 128 k-points, spin-polarised): 34 s on 16 vCPUs (AMD EPYC).", "Our DFT code, PBEsol+U search for the lowest filling of the orbitals (28 atoms, 8 k-points, spin-polarised, light settings): 6.5 min on 4 vCPUs (AMD EPYC).", "Our DFT code, PBEsol+U relaxation, 2 runs (28 atoms, spin-polarised): 33 s (100 k-points, 2 steps) and 76 s (60 k-points, 9 steps) on 16 vCPUs (AMD EPYC).", "Our DFT code, PBEsol+U single point with band energies, 2 runs (28 atoms, 100 k-points, spin-polarised): 41 s (bands at 43 k-points) and 74 s (bands at 125 k-points) on 16 vCPUs (AMD EPYC).", "Our DFT code, PBEsol+U DFPT permittivity and Born charges with their ground state (28 atoms, 100 k-points, 864-point k-mesh for the field's response in a reduced basis, spin-polarised): 19 min on 32 vCPUs (Intel Xeon).", "phonopy, phonon spectrum and thermal properties from given force constants (14 atoms): 7 s on 4 vCPUs (AMD EPYC).", "phonopy, phonon density of states from given force constants (14 atoms): 4 s on 4 vCPUs (AMD EPYC).", "Together these used 271 vCPU-hours."]}}